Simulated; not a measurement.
{"formula": "BaBr2", "space_group": "P-62m", "property": "Bader charges", "method": {"name": "r²SCAN+rVV10, with Bader's analysis of the density", "program": "our DFT code", "known_error": "In our tests on over 100 crystals, our DFT code's and VASP's mean charges of an element differed by 0.01 e in the median, and by about 0.3 e at most, in perchlorates, where our DFT code's match a calculation with all the electrons."}, "notes": ["A Bader charge is not an oxidation state: in a salt it's usually smaller, and in an alloy it also counts how the atoms share the space.", "Our own script averages the atoms' charges, and gives any maximum of the density on a bond between two like atoms of a non-metal or metalloid to those atoms.", "The remaining notes are on the crystal's structure and ground state.", "The gap of a halide in r²SCAN+rVV10 is typically 25 to 35% too narrow, by our tests."], "structure": {"cell": {"a": 8.482, "c": 4.826}, "sites": [["Ba", "1a", 0, 0, 0], ["Ba", "2d", "1/3", "2/3", 0.5], ["Br", "3f", 0.4093, 0, 0], ["Br", "3g", 0.7435, 0, 0.5]], "relaxed_in": "r²SCAN+rVV10", "starting_structure": "a calculated one from the Materials Cloud three-dimensional crystals database, as copied in the data set Massive Atomic Diversity"}, "values": {"mean_charges_e": {"Ba": 1.57, "Br": -0.79}, "mean_basin_volumes_Å3": {"Ba": 26.9, "Br": 36.6}}, "ground_state": {"method": "r²SCAN+rVV10", "program": "our DFT code", "energy_above_hull_meV_per_atom": 0, "magnetic_order": "none"}, "run_times": {"this_property": ["Our DFT code, r²SCAN+rVV10 single point with Bader charges (9 atoms, 200 k-points): 17 s on 4 vCPUs (AMD EPYC)."]}}